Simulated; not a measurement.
{"formula": "Ta5Ge3", "space_group": "I4/mcm", "property": "relaxed structure and ground state", "method": {"name": "r²SCANh", "program": "dft", "in_general": "The crystal is relaxed with density functional theory in a plane-wave PAW code, using r²SCANh, a hybrid of r²SCAN with a tenth of exact exchange, with spin. DFT starts from a learned potential's guess (PET-MAD or PET-OMat) where that lies near the starting structure, and from the starting structure too where the guess goes far. A few collinear magnetic orders are tried wherever a moment survives, and the relaxation keeps the starting symmetry unless such an order lowers it. All this is at 0 K, for perfectly ordered crystals, without zero-point energy, spin–orbit coupling, a Hubbard U or long-range dispersion forces. Here r²SCAN relaxes each crystal first and searches its magnetic orders. r²SCANh then relaxes it again on a coarser k-mesh, and its energy is corrected to the usual mesh by the change that r²SCAN shows between the two. That leaves an error of about 2 meV per atom in an insulator, and up to 20 in a metal. Where both functionals give a crystal no moments and a gap of over 0.15 eV, and r²SCAN shows that the coarser mesh displaces its structure, that is corrected in the same way."}, "notes": ["r²SCANh began from r²SCAN's result, and ran on a coarser k-mesh. Its energy is corrected to the usual mesh by the change that r²SCAN shows between the two, which in a metal leaves it uncertain by 5 to 20 meV per atom."], "structure": {"cell": {"a": 6.614, "c": 12.006}, "sites": [["Ta", "4c", 0, 0, 0], ["Ta", "16l", 0.1613, 0.6613, 0.1534], ["Ge", "4a", 0, 0, 0.25], ["Ge", "8h", 0.3644, 0.8644, 0]], "relaxed_in": "r²SCANh", "starting_structure": "a calculated one from the Materials Project", "before_relaxation": {"space_group": "I4/mcm", "cell": {"a": 6.635, "c": 12.017}, "sites": [["Ta", "4c", 0, 0, 0], ["Ta", "16l", 0.1608, 0.6608, 0.1538], ["Ge", "4a", 0, 0, 0.25], ["Ge", "8h", 0.3641, 0.8641, 0]]}}, "values": {"volume_Å3_per_atom": 16.41, "density_g_per_cm3": 14.2, "formation_energy_eV_per_atom": -0.473, "band_gap_eV": 0.0, "magnetic_order": "none"}, "notes_on_the_results": {"notes": ["Relaxed Ta₅Ge₃: space group I4/mcm, 16 atoms in the primitive cell, 16.41 Å³ per atom, 14.20 g/cm³", "Neighbours: Ta1 has 6 Ge (4 at 2.57 and 2 at 3.00 Å) and 8 Ta at 3.09 Å. Ta2 has 5 Ge (1 at 2.65, 2 at 2.70 and 2 at 2.74 Å) and 10 Ta at 2.85 to 3.51 Å. Ge1 has 10 Ta (8 at 2.74 and 2 at 3.00 Å). Ge2 has 1 Ge at 2.54 Å and 8 Ta (2 at 2.57, 2 at 2.65 and 4 at 2.70 Å).", "Formation energy: −0.473 eV per atom, from bcc Ta (space group Im-3m) and Ge (space group Fd-3m).", "Magnetism: no moments. No lower state with moments came from a search in r²SCAN, or from a start with high spins in r²SCANh.", "r²SCAN had relaxed the crystal to 16.50 Å³ per atom.", "Band gap (r²SCANh): none, so it is a metal."]}, "run_times": {"this_calculation": ["r²SCAN single point, 7 runs (16 atoms): from 7 s (147 k-points, light settings) to 35 s (392 k-points) on 4 vCPUs, summing to 1.8 min.", "r²SCAN relaxation (16 atoms, 144 k-points, 5 steps): 13 s on 16 vCPUs (AMD EPYC).", "r²SCANh single point (16 atoms, 75 k-points): 2.3 min on 16 vCPUs (Intel Xeon).", "r²SCANh single point, 2 runs (16 atoms, 75 k-points, spin-polarised): 5.7 to 6.3 min each on 32 vCPUs (Intel Xeon).", "r²SCANh relaxation (16 atoms, 75 k-points, 6 steps): 6.6 min on 16 vCPUs (AMD EPYC).", "Together these used 8.9 vCPU-hours."]}}